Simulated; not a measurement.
{"formula": "C24H14O4", "space_group": "P-1", "property": "band gap", "method": {"name": "HSE06, without phonons or spin–orbit coupling, but for the values that name the coupling", "program": "dft", "known_error": ""}, "notes": ["HSE06's band edges were sought on its k-mesh, at points where the ground state's bands lie at or near their edges, and where its own levels pointed to a narrower gap. So a place that symmetry doesn't fix is usually taken from those bands, and is only rough.", "Coordinates of k are in the reciprocal axes of the conventional cell."], "structure": {"cell": {"a": 7.331, "b": 7.802, "c": 8.336, "alpha": 82.92, "beta": 76.87, "gamma": 59.92}, "sites": [["C", "2i", 0.0502, 0.3172, 0.446], ["C", "2i", 0.1398, 0.515, 0.5815], ["C", "2i", 0.1881, 0.3322, 0.5264], ["C", "2i", 0.2144, 0.6417, 0.1239], ["C", "2i", 0.224, 0.7971, 0.1798], ["C", "2i", 0.2401, 0.477, 0.8634], ["C", "2i", 0.2399, 0.6267, 0.9551], ["C", "2i", 0.2619, 0.9318, 0.0696], ["C", "2i", 0.2729, 0.7638, 0.8458], ["C", "2i", 0.2842, 0.5248, 0.678], ["C", "2i", 0.2862, 0.9174, 0.9009], ["C", "2i", 0.2839, 0.7208, 0.6762], ["H", "2i", 0.0914, 0.1725, 0.407], ["H", "2i", 0.1861, 0.5366, 0.2086], ["H", "2i", 0.2021, 0.8148, 0.311], ["H", "2i", 0.2702, 0.0512, 0.1158], ["H", "2i", 0.335, 0.2002, 0.5463], ["H", "2i", 0.3096, 0.0249, 0.8167], ["H", "2i", 0.451, 0.4111, 0.6315], ["O", "2i", 0.2171, 0.3371, 0.9199], ["O", "2i", 0.2913, 0.8236, 0.555]], "relaxed_in": "r²SCAN+rVV10", "starting_structure": "a measured one from the Crystallography Open Database"}, "values": {"band_gap_eV": 3.47, "gap_type": "indirect", "valence_top_at": "Γ", "conduction_bottom_at": "near k = (0.06, 0.41, −0.39)", "least_direct_gap_eV": 3.54, "least_direct_gap_at": "zone-boundary point k = (0, 0.5, 0.5)", "band_gap_with_spin_orbit_eV": 3.47}, "ground_state": {"method": "r²SCAN+rVV10", "program": "dft", "energy_above_hull_meV_per_atom": 229, "band_gap_eV": 2.43, "magnetic_order": "none"}, "notes_on_the_results": {"notes": ["Spin–orbit coupling doesn't change the gap in r²SCAN on this structure, and so is taken not to change HSE06's.", "The remaining notes are on the crystal's structure and ground state.", "Its volume ends 7% smaller than in the measured structure from which it began. The calculation leaves out thermal and zero-point expansion."]}, "run_times": {"this_property": ["HSE06 single point with band energies (42 atoms, 36 k-points, bands at 8 k-points): 21 s on 32 vCPUs (Intel Xeon).", "r²SCAN single point, 2 runs (42 atoms): 10 s (36 k-points) and 21 s (120 k-points) on 16 vCPUs (Intel Xeon).", "r²SCAN single point with band energies, 3 runs (42 atoms, 36 k-points): from 11 s (bands at 32 k-points) to 22 s (bands at 117 k-points) on 16 vCPUs (Intel Xeon), summing to 44 s.", "r²SCAN+SOC single point with band energies (42 atoms, 36 k-points, with a search for the band edges over many further k-points): 30 s on 16 vCPUs (Intel Xeon).", "Together these used 39 vCPU-minutes.", "Of these, the runs added for a study of the band edges with spin–orbit coupling (methods run: r²SCAN, r²SCAN+SOC) used 28 vCPU-minutes.", "A calculation may also rest on runs that weren't added for it."]}}